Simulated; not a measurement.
{"material": "Al₀.₇₅Ga₀.₂₅N/Al₀.₁₂₅Ga₀.₈₇₅N on AlN(0001)", "family": "junctions of wurtzite nitrides and oxides", "design": {"substrate": "AlN", "face": "0001", "first": "Al0.75Ga0.25N", "second": "Al0.125Ga0.875N"}, "junction": "Al₀.₇₅Ga₀.₂₅N/Al₀.₁₂₅Ga₀.₈₇₅N on AlN(0001)", "substrate": "AlN", "face": "0001", "method": "VASP. Each layer is strained to the substrate's lattice and relaxed in r²SCAN+rVV10. Its band edges are HSE06's, plus the shift that spin–orbit coupling gives the valence edge in r²SCAN. A superlattice of the two, relaxed in r²SCAN, lines them up. An alloy's conduction edge is the centre of its lowest unfolded valley.", "check_against_measurements": {"summary": "Against ten measured wurtzite junctions, all with GaN or ZnO as one side, changes in the barrier for holes were worse than predicting none. That comes from ScAlN on GaN, which missed a second-hand value (Jin et al., 2020, as quoted by Lonergan et al., 2026) by 0.79 eV. Our DFT code gives the same barrier within 0.01, and the cause is unchecked. Scandium was left out of these rules after that was seen. The other nine missed by 0.07 on average, where their measured barriers average only 0.11 and none is over 0.25, so they miss the bar too. Of four barriers for electrons, two came out at about half the measured value, and one at over twice it. Larger barriers are unchecked, and the gaps weren't scored.", "properties": {"barrier for electrons": {"bar": "missed, with only four measured junctions against the six needed, which were 0.18 eV off on barriers that average 0.33", "least_change_taken_as_resolved": "0.35 eV"}, "barrier for holes": {"bar": "missed, with an error in a change of 0.25 eV, or 0.09 without one junction with scandium, where predicting no change has 0.17 and the bar is half of that", "least_change_taken_as_resolved": "0.35 eV"}}, "failed": {"barrier for holes, counting one junction with scandium, which was then left out of the family": "an error in a change of 0.25 eV, against a bar of 0.09 and 0.17 for predicting no change"}}, "limits": "The atoms are at rest and the interfaces abrupt. Each layer is taken as coherent and uniform, whether or not it could be grown so. This method's gaps are mostly too small, by up to about 0.3 eV in cubic III–V compounds, 0.5 in cubic II–VI ones and 0.9 in ZnO, so it can close a narrow gap that is really open. On this polar face the layers' polarisation gives them fields. The barriers are the steps at the interfaces, without those. An alloy's small cell can split its top valence bands without any strain, which lifts its valence edge. The small cell also mixes the valleys, so the conduction edge can lie 0.3 eV above the cell's lowest level, and is then uncertain by about 0.1. The line-up is the mean over two cuts of the alloy's cell, of which the first is shown.", "definition": "A barrier is the step in energy that a carrier meets in passing from the first layer into the second, as the mean of the superlattice's two interfaces. For electrons it is the second layer's conduction edge less the first's, and for holes the first layer's valence edge less the second's.", "barriers_eV": {"HSE06": {"electrons": -0.812, "holes": -0.649}, "HSE06 with spin–orbit coupling": {"electrons": -0.812, "holes": -0.646}}, "alignment_as_calculated": "of type I, with both carriers in the second layer", "fields_along_0001_in_the_superlattices_layers_MV_per_cm": [3.1, -3.3], "first_layer": {"material": "Al0.75Ga0.25N", "cell": "one special quasirandom structure of 32 atoms", "unstrained_a_by_Vegards_law_A": 3.122, "mean_strain_in_plane_percent": -0.64, "strain_along_growth_axis_percent": 0.47, "mean_tensile_stress_in_plane_GPa": -2.9, "mean_bond_lengths_A": {"Al–N": 1.885, "Ga–N": 1.936}, "band_gap_eV": {"HSE06": 5.045, "HSE06 with spin–orbit coupling": 5.042}, "HSE06_valleys_above_conduction_edge_eV": {"Γ": [0.0], "U": [1.04, 1.05, 1.03], "K": [1.27], "M": [1.9, 1.92, 1.9]}, "r2SCAN_splitting_of_top_two_valence_bands_by_strain_and_the_cells_low_symmetry_eV": 0.013, "structure_before_relaxing": {"cell_A": [[6.204, 0.0, 0.0], [-3.102, 5.373, 0.0], [0.0, 0.0, 10.085]], "symbols": ["Al", "N", "Al", "N", "Al", "N", "Ga", "N", "Al", "N", "Ga", "N", "Al", "N", "Al", "N", "Al", "N", "Al", "N", "Al", "N", "Ga", "N", "Al", "N", "Al", "N", "Ga", "N", "Al", "N"], "positions_A": [[-0.0, 1.791, 1.261], [-0.0, 1.791, 3.152], [1.551, 0.895, 3.782], [1.551, 0.895, 0.63], [-0.0, 1.791, 6.303], [-0.0, 1.791, 8.194], [1.551, 0.895, 8.824], [1.551, 0.895, 5.673], [-1.551, 4.477, 1.261], [-1.551, 4.477, 3.152], [-0.0, 3.582, 3.782], [-0.0, 3.582, 0.63], [-1.551, 4.477, 6.303], [-1.551, 4.477, 8.194], [-0.0, 3.582, 8.824], [-0.0, 3.582, 5.673], [3.102, 1.791, 1.261], [3.102, 1.791, 3.152], [4.653, 0.895, 3.782], [4.653, 0.895, 0.63], [3.102, 1.791, 6.303], [3.102, 1.791, 8.194], [4.653, 0.895, 8.824], [4.653, 0.895, 5.673], [1.551, 4.477, 1.261], [1.551, 4.477, 3.152], [3.102, 3.582, 3.782], [3.102, 3.582, 0.63], [1.551, 4.477, 6.303], [1.551, 4.477, 8.194], [3.102, 3.582, 8.824], [3.102, 3.582, 5.673]]}, "structure_after_relaxing": {"cell_A": [[6.204, 0.0, 0.0], [-3.102, 5.373, 0.0], [0.0, 0.0, 10.094]], "symbols": ["Al", "N", "Al", "N", "Al", "N", "Ga", "N", "Al", "N", "Ga", "N", "Al", "N", "Al", "N", "Al", "N", "Al", "N", "Al", "N", "Ga", "N", "Al", "N", "Al", "N", "Ga", "N", "Al", "N"], "positions_A": [[0.001, 1.794, 1.264], [0.003, 1.752, 3.15], [1.551, 0.893, 3.774], [1.554, 0.898, 0.689], [0.001, 1.785, 6.287], [-0.001, 1.828, 8.176], [1.553, 0.898, 8.829], [1.551, 0.891, 5.681], [-1.554, 4.474, 1.252], [-1.586, 4.497, 3.14], [-0.002, 3.583, 3.773], [-0.003, 3.579, 0.644], [-1.557, 4.478, 6.299], [-1.554, 4.439, 8.198], [-0.007, 3.58, 8.833], [-0.033, 3.565, 5.714], [3.1, 1.797, 1.276], [3.099, 1.792, 3.172], [4.653, 0.896, 3.762], [4.65, 0.9, 0.701], [3.102, 1.793, 6.272], [3.102, 1.832, 8.163], [4.65, 0.906, 8.843], [4.654, 0.93, 5.659], [1.553, 4.471, 1.249], [1.585, 4.493, 3.144], [3.104, 3.582, 3.765], [3.105, 3.576, 0.64], [1.559, 4.478, 6.307], [1.553, 4.441, 8.259], [3.108, 3.578, 8.835], [3.137, 3.566, 5.654]]}}, "second_layer": {"material": "Al0.125Ga0.875N", "cell": "one special quasirandom structure of 32 atoms", "unstrained_a_by_Vegards_law_A": 3.172, "mean_strain_in_plane_percent": -2.21, "strain_along_growth_axis_percent": 1.15, "mean_tensile_stress_in_plane_GPa": -10.7, "mean_bond_lengths_A": {"Al–N": 1.874, "Ga–N": 1.925}, "band_gap_eV": {"HSE06": 3.584, "HSE06 with spin–orbit coupling": 3.584}, "HSE06_valleys_above_conduction_edge_eV": {"Γ": [0.0], "U": [1.81, 1.82, 1.81], "K": [2.38], "M": [3.08, 3.09, 3.08]}, "r2SCAN_splitting_of_top_two_valence_bands_by_strain_and_the_cells_low_symmetry_eV": 0.007, "structure_before_relaxing": {"cell_A": [[6.204, 0.0, 0.0], [-3.102, 5.373, 0.0], [0.0, 0.0, 10.449]], "symbols": ["Al", "N", "Ga", "N", "Ga", "N", "Ga", "N", "Ga", "N", "Al", "N", "Ga", "N", "Ga", "N", "Ga", "N", "Ga", "N", "Ga", "N", "Ga", "N", "Ga", "N", "Ga", "N", "Ga", "N", "Ga", "N"], "positions_A": [[-0.0, 1.791, 1.306], [-0.0, 1.791, 3.265], [1.551, 0.895, 3.918], [1.551, 0.895, 0.653], [-0.0, 1.791, 6.531], [-0.0, 1.791, 8.49], [1.551, 0.895, 9.143], [1.551, 0.895, 5.878], [-1.551, 4.477, 1.306], [-1.551, 4.477, 3.265], [-0.0, 3.582, 3.918], [-0.0, 3.582, 0.653], [-1.551, 4.477, 6.531], [-1.551, 4.477, 8.49], [-0.0, 3.582, 9.143], [-0.0, 3.582, 5.878], [3.102, 1.791, 1.306], [3.102, 1.791, 3.265], [4.653, 0.895, 3.918], [4.653, 0.895, 0.653], [3.102, 1.791, 6.531], [3.102, 1.791, 8.49], [4.653, 0.895, 9.143], [4.653, 0.895, 5.878], [1.551, 4.477, 1.306], [1.551, 4.477, 3.265], [3.102, 3.582, 3.918], [3.102, 3.582, 0.653], [1.551, 4.477, 6.531], [1.551, 4.477, 8.49], [3.102, 3.582, 9.143], [3.102, 3.582, 5.878]]}, "structure_after_relaxing": {"cell_A": [[6.204, 0.0, 0.0], [-3.102, 5.373, 0.0], [0.0, 0.0, 10.429]], "symbols": ["Al", "N", "Ga", "N", "Ga", "N", "Ga", "N", "Ga", "N", "Al", "N", "Ga", "N", "Ga", "N", "Ga", "N", "Ga", "N", "Ga", "N", "Ga", "N", "Ga", "N", "Ga", "N", "Ga", "N", "Ga", "N"], "positions_A": [[-0.0, 1.793, 1.318], [-0.0, 1.831, 3.21], [1.543, 0.899, 3.911], [1.514, 0.913, 0.668], [0.0, 1.799, 6.52], [-0.0, 1.794, 8.457], [1.546, 0.895, 9.147], [1.549, 0.897, 5.851], [-1.548, 4.477, 1.325], [-1.518, 4.459, 3.269], [-0.0, 3.574, 3.9], [0.0, 3.542, 0.662], [-1.541, 4.474, 6.517], [-1.545, 4.478, 8.462], [-0.0, 3.579, 9.149], [0.0, 3.578, 5.79], [3.102, 1.79, 1.312], [3.102, 1.792, 3.247], [4.66, 0.899, 3.911], [4.69, 0.913, 0.668], [3.102, 1.788, 6.53], [3.102, 1.787, 8.473], [4.658, 0.895, 9.147], [4.655, 0.897, 5.851], [1.548, 4.477, 1.325], [1.518, 4.459, 3.269], [3.102, 3.584, 3.923], [3.102, 3.585, 0.644], [1.541, 4.474, 6.517], [1.545, 4.478, 8.462], [3.102, 3.584, 9.133], [3.102, 3.581, 5.861]]}}, "superlattice_before_relaxing": {"cell_A": [[6.204, 0.0, 0.0], [-3.102, 5.373, 0.0], [0.0, 0.0, 30.783]], "symbols": ["Al", "N", "Al", "N", "Al", "N", "Ga", "N", "Al", "N", "Ga", "N", "Al", "N", "Al", "N", "Al", "N", "Al", "N", "Al", "N", "Ga", "N", "Al", "N", "Al", "N", "Ga", "N", "Al", "N", "Al", "N", "Al", "N", "Al", "N", "Ga", "N", "Al", "N", "Al", "N", "Al", "N", "Al", "N", "Al", "N", "Ga", "N", "Ga", "N", "Ga", "N", "Ga", "N", "Al", "N", "Ga", "N", "Ga", "N", "Ga", "N", "Ga", "N", "Ga", "N", "Ga", "N", "Ga", "N", "Ga", "N", "Ga", "N", "Ga", "N", "Al", "N", "Ga", "N", "Ga", "N", "Al", "N", "Ga", "N", "Ga", "N", "Ga", "N", "Ga", "N"], "positions_A": [[0.001, 1.794, 1.264], [0.003, 1.752, 3.15], [1.551, 0.893, 3.774], [1.554, 0.898, 0.689], [0.001, 1.785, 6.287], [-0.001, 1.828, 8.176], [1.553, 0.898, 8.829], [1.551, 0.891, 5.681], [-1.554, 4.474, 1.252], [-1.586, 4.497, 3.14], [-0.002, 3.583, 3.773], [-0.003, 3.579, 0.644], [-1.557, 4.478, 6.299], [-1.554, 4.439, 8.198], [-0.007, 3.58, 8.833], [-0.033, 3.565, 5.714], [3.1, 1.797, 1.276], [3.099, 1.792, 3.172], [4.653, 0.896, 3.762], [4.65, 0.9, 0.701], [3.102, 1.793, 6.272], [3.102, 1.832, 8.163], [4.65, 0.906, 8.843], [4.654, 0.93, 5.659], [1.553, 4.471, 1.249], [1.585, 4.493, 3.144], [3.104, 3.582, 3.765], [3.105, 3.576, 0.64], [1.559, 4.478, 6.307], [1.553, 4.441, 8.259], [3.108, 3.578, 8.835], [3.137, 3.566, 5.654], [0.001, 1.794, 11.358], [0.003, 1.752, 13.244], [1.551, 0.893, 13.867], [1.554, 0.898, 10.783], [-1.554, 4.474, 11.345], [-1.586, 4.497, 13.233], [-0.002, 3.583, 13.866], [-0.003, 3.579, 10.738], [3.1, 1.797, 11.369], [3.099, 1.792, 13.266], [4.653, 0.896, 13.856], [4.65, 0.9, 10.794], [1.553, 4.471, 11.342], [1.585, 4.493, 13.237], [3.104, 3.582, 13.859], [3.105, 3.576, 10.734], [-0.0, 1.793, 16.458], [0.0, 1.831, 18.35], [1.543, 0.899, 19.051], [1.514, 0.913, 15.808], [0.0, 1.799, 21.66], [-0.0, 1.794, 23.597], [1.546, 0.895, 24.287], [1.549, 0.897, 20.991], [-1.548, 4.477, 16.465], [-1.518, 4.459, 18.41], [-0.0, 3.574, 19.041], [0.0, 3.542, 15.803], [-1.541, 4.474, 21.658], [-1.545, 4.478, 23.602], [-0.0, 3.579, 24.29], [0.0, 3.578, 20.93], [3.102, 1.79, 16.453], [3.102, 1.792, 18.387], [4.66, 0.899, 19.051], [4.69, 0.913, 15.808], [3.102, 1.788, 21.671], [3.102, 1.787, 23.613], [4.658, 0.895, 24.287], [4.655, 0.897, 20.991], [1.548, 4.477, 16.465], [1.518, 4.459, 18.41], [3.102, 3.584, 19.063], [3.102, 3.585, 15.784], [1.541, 4.474, 21.658], [1.545, 4.478, 23.602], [3.102, 3.584, 24.274], [3.102, 3.581, 21.002], [-0.0, 1.793, 26.887], [0.0, 1.831, 28.779], [1.543, 0.899, 29.48], [1.514, 0.913, 26.236], [-1.548, 4.477, 26.894], [-1.518, 4.459, 28.838], [-0.0, 3.574, 29.469], [0.0, 3.542, 26.231], [3.102, 1.79, 26.881], [3.102, 1.792, 28.816], [4.66, 0.899, 29.48], [4.69, 0.913, 26.236], [1.548, 4.477, 26.894], [1.518, 4.459, 28.838], [3.102, 3.584, 29.492], [3.102, 3.585, 26.213]]}, "superlattice_after_relaxing": {"cell_A": [[6.204, 0.0, 0.0], [-3.102, 5.373, 0.0], [0.0, 0.0, 30.783]], "symbols": ["Al", "N", "Al", "N", "Al", "N", "Ga", "N", "Al", "N", "Ga", "N", "Al", "N", "Al", "N", "Al", "N", "Al", "N", "Al", "N", "Ga", "N", "Al", "N", "Al", "N", "Ga", "N", "Al", "N", "Al", "N", "Al", "N", "Al", "N", "Ga", "N", "Al", "N", "Al", "N", "Al", "N", "Al", "N", "Al", "N", "Ga", "N", "Ga", "N", "Ga", "N", "Ga", "N", "Al", "N", "Ga", "N", "Ga", "N", "Ga", "N", "Ga", "N", "Ga", "N", "Ga", "N", "Ga", "N", "Ga", "N", "Ga", "N", "Ga", "N", "Al", "N", "Ga", "N", "Ga", "N", "Al", "N", "Ga", "N", "Ga", "N", "Ga", "N", "Ga", "N"], "positions_A": [[0.001, 1.792, 1.248], [0.003, 1.752, 3.134], [1.551, 0.893, 3.769], [1.551, 0.898, 0.66], [0.001, 1.785, 6.29], [-0.0, 1.829, 8.176], [1.554, 0.898, 8.839], [1.55, 0.892, 5.674], [-1.547, 4.477, 1.241], [-1.582, 4.499, 3.126], [-0.003, 3.582, 3.774], [0.0, 3.577, 0.613], [-1.558, 4.478, 6.299], [-1.554, 4.44, 8.196], [-0.007, 3.58, 8.838], [-0.033, 3.565, 5.711], [3.101, 1.788, 1.264], [3.1, 1.788, 3.158], [4.653, 0.897, 3.76], [4.653, 0.898, 0.664], [3.102, 1.794, 6.271], [3.101, 1.834, 8.161], [4.649, 0.906, 8.848], [4.655, 0.932, 5.653], [1.547, 4.475, 1.245], [1.582, 4.496, 3.135], [3.106, 3.582, 3.753], [3.102, 3.578, 0.67], [1.56, 4.478, 6.308], [1.553, 4.441, 8.257], [3.108, 3.578, 8.842], [3.138, 3.566, 5.642], [0.0, 1.795, 11.368], [0.0, 1.754, 13.247], [1.547, 0.896, 13.879], [1.554, 0.898, 10.79], [-1.553, 4.474, 11.36], [-1.584, 4.497, 13.248], [0.0, 3.58, 13.888], [-0.003, 3.58, 10.74], [3.101, 1.797, 11.384], [3.101, 1.791, 13.279], [4.656, 0.896, 13.876], [4.649, 0.901, 10.796], [1.552, 4.473, 11.353], [1.584, 4.496, 13.244], [3.101, 3.584, 13.872], [3.105, 3.576, 10.739], [-0.0, 1.786, 16.444], [-0.0, 1.827, 18.345], [1.544, 0.9, 19.043], [1.514, 0.914, 15.774], [-0.0, 1.799, 21.655], [-0.0, 1.793, 23.603], [1.545, 0.894, 24.29], [1.55, 0.897, 20.992], [-1.555, 4.482, 16.454], [-1.521, 4.46, 18.406], [-0.0, 3.573, 19.024], [-0.0, 3.544, 15.828], [-1.54, 4.473, 21.651], [-1.545, 4.477, 23.607], [-0.0, 3.579, 24.292], [-0.0, 3.577, 20.925], [3.102, 1.79, 16.432], [3.102, 1.791, 18.378], [4.66, 0.9, 19.043], [4.689, 0.914, 15.773], [3.102, 1.788, 21.671], [3.102, 1.787, 23.623], [4.658, 0.894, 24.29], [4.654, 0.897, 20.993], [1.555, 4.482, 16.454], [1.52, 4.46, 18.407], [3.102, 3.582, 19.056], [3.102, 3.586, 15.755], [1.54, 4.473, 21.651], [1.545, 4.477, 23.607], [3.102, 3.585, 24.274], [3.102, 3.58, 21.004], [-0.0, 1.794, 26.894], [-0.0, 1.832, 28.795], [1.545, 0.9, 29.489], [1.513, 0.912, 26.25], [-1.548, 4.475, 26.903], [-1.516, 4.457, 28.857], [0.0, 3.574, 29.489], [-0.0, 3.542, 26.245], [3.102, 1.79, 26.883], [3.102, 1.791, 28.826], [4.66, 0.9, 29.491], [4.691, 0.912, 26.249], [1.547, 4.476, 26.903], [1.516, 4.457, 28.857], [3.102, 3.581, 29.502], [3.102, 3.586, 26.224]]}, "run_times": ["r²SCAN+rVV10 relaxation of a strained layer in VASP, 2 runs (32 atoms): 926 to 1,243 s each on 16 vCPUs (AMD EPYC).", "r²SCAN and HSE06 levels of a strained layer in VASP, 2 runs (32 atoms): 957 to 3,158 s each on 16 vCPUs (AMD EPYC, Intel Xeon).", "r²SCAN levels of a strained layer, without and with spin–orbit coupling, in VASP, 2 runs (32 atoms): 460 to 1,049 s each on 16 vCPUs (AMD EPYC, Intel Xeon).", "r²SCAN relaxation of the superlattice in VASP, 2 runs (96 atoms): 1,220 to 1,394 s each on 60 vCPUs (AMD EPYC, Intel Xeon)."]}